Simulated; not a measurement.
{"formula": "Y6Pt2Al", "space_group": "Immm", "property": "electric field gradients and quadrupole couplings", "method": {"name": "r²SCAN", "program": "dft", "known_error": "These runs use's own PAW data, which differ from the ground state's."}, "notes": ["The gradients are for atoms at rest. Vzz is the tensor's principal value of largest size. A coupling is the size of eQVzz/h, for the isotope's tabulated quadrupole moment Q (Stone, IAEA, INDC(NDS)-0833, 2021). A site's number counts its element's sites in the structure's order.", "Spin–orbit coupling is left out, which can move the gradients at and beside Pt. In our tests it moved some heavy elements' by next to nothing, and Bi's in Bi₂Se₃ by over half."], "structure": {"cell": {"a": 9.419, "b": 9.682, "c": 10.41}, "sites": [["Y", "8l", 0, 0.3045, 0.2356], ["Y", "8m", 0.1967, 0, 0.1683], ["Y", "8n", 0.2887, 0.3203, 0], ["Pt", "4g", 0, 0.1656, 0], ["Pt", "4i", 0, 0, 0.3647], ["Al", "2b", 0, 0.5, 0.5], ["Al", "2d", 0.5, 0, 0.5]], "relaxed_in": "r²SCAN", "starting_structure": "a calculated one from the Alexandria database"}, "values": {"sites": {"Y1": {"Vzz_1e21_V_per_m2": 5.12, "asymmetry": 0.44}, "Y2": {"Vzz_1e21_V_per_m2": -1.48, "asymmetry": 0.16}, "Y3": {"Vzz_1e21_V_per_m2": -8.88, "asymmetry": 0.28}, "Pt1": {"Vzz_1e21_V_per_m2": 40.5, "asymmetry": 0.6, "Vzz_axis": "along c"}, "Pt2": {"Vzz_1e21_V_per_m2": -34.8, "asymmetry": 0.53, "Vzz_axis": "along b"}, "Al1": {"Vzz_1e21_V_per_m2": 0.82, "asymmetry": 0.23, "isotope": "27Al", "quadrupole_coupling_size_MHz": 2.91, "highest_NQR_line_MHz": 0.864}, "Al2": {"Vzz_1e21_V_per_m2": 1.74, "asymmetry": 0.07, "isotope": "27Al", "quadrupole_coupling_size_MHz": 6.16, "highest_NQR_line_MHz": 1.85}}}, "ground_state": {"method": "r²SCAN", "program": "dft", "energy_above_hull_meV_per_atom": 23, "magnetic_order": "none"}, "notes_on_the_results": {"notes": ["By Löwdin's projections in the DFT code, Pt1's d orbitals hold 8.97 electrons, and dxy + dx²−y² − (dxz + dyz)/2 − dz² is 0.00, with z along the axis of Vzz; Pt2's d orbitals hold 9.00 electrons, and dxy + dx²−y² − (dxz + dyz)/2 − dz² is −0.02, with z along the axis of Vzz. These counts move charge from anions to cations, so they compare only between sites with like neighbours, and to about 0.03 electron. A positive imbalance makes Vzz more positive, but uneven p orbitals, which aren't counted, often outweigh it.", "The gradient at Pt1 and Pt2 is what is left of large parts that cancel.", "At Y1, Y2, Y3, Al1 and Al2, a coarser mesh of k-points may change the gradient by up to a quarter, or by 0.04 × 10²¹ V/m² where it is small.", "We haven't compared a gradient at Pt1 and Pt2 with measurement, so the known error doesn't cover it."]}, "run_times": {"this_property": ["r²SCAN single point with electric field gradients (18 atoms, 384 k-points): 5.3 min on 4 vCPUs (Intel Xeon).", "r²SCAN single point with electric field gradients on a coarser k-mesh as a check (18 atoms, 192 k-points): 59 s on 4 vCPUs (Intel Xeon).", "r²SCAN single point (18 atoms, 192 k-points): 22 s on 16 vCPUs (Intel Xeon).", "Together these used 31 vCPU-minutes."]}}